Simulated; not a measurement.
{"film": "hydrogenated amorphous silicon carbide (SiC:H) with 42% H", "guest": "Ti", "method": "Plane-wave PAW DFT in our DFT code, at Γ, in fixed periodic cells with one added atom of the guest. Many starts were proposed by a learned potential, and r²SCAN found every structure here, with a cutoff of 330 eV, coarse grids and a held total spin. Energies are single points at those structures, with a free spin and the program's search for lower electronic states, in r²SCAN, r²SCAN+rVV10 and PBEsol at 570 eV, and in HSE06 and DD-PBE0 at 510 eV. (The cutoffs are smooth, and the program's warnings quote their upper ends, 10% higher.) Another method may prefer another site, spin or path than r²SCAN's. DD-PBE0 is PBE0 with 1/ε∞ of exact exchange, here 0.24. A full shell with a wide gap was tested for a magnetic state only in r²SCAN. There is no spin–orbit coupling, and no thermal or zero-point term. A cell's highest filled and lowest empty Kohn–Sham levels are given where they lie at the guest, shifted for its images, which can put them outside the gap.", "cells": "The film is modelled by 5 periodic cells, with no surface, which were chosen from 12 for a low energy and a wide gap. Each was built from chosen groups, with no dangling bond, by Wooten, Winer and Weaire's bond switching on our own rough springs, at a chosen 1.95 g/cm³, so its chemistry is assumed, and a deposited film has more defects. The learned potential PET-MAD-S 1.6 then relaxed each, with or without a brief anneal, and kept whichever of 70 or more local disturbances lowered it, and r²SCAN+rVV10 relaxed it to zero stress. This record uses 3 of them.", "check_against_measurements": "We found no measured energy of solution or charge level to check these against. Ten ions' bonds in silica, two silicate glasses and As₂Se₃ were a mean of 3.7% from those in X-ray absorption, and mostly too long, which missed our mark of 3%. The measured ions have compensating charges nearby, which these lack, and six are in a glass of another composition.", "known_errors": "Cells scatter by a median 0.14 eV, and in 10 trials another seed's first search moved the stablest energy by a mean of 0.15 eV (each about 6% of a typical one), and at worst by 0.65 eV. In cells four times as large, 9 energies at charge +1 moved by a mean of 0.02 eV (about 1%), 16 at +2 by 0.10 eV (2%), and 10 at higher charges by 0.25 eV (5%), and at worst by 0.53 eV. About a tenth of charged sites have a potential that is centred away from the guest, and can be further off. VASP's r²SCAN, at the same structures, differed from 21 energies of solution by a mean of 0.04 eV (1.5%). A search twice as hard found a site over 0.1 eV lower for 16 of 81 charges, and ended that much higher for 3. Real films have rarer and deeper sites, and other defects, than a few small cells do, and their density may differ.", "film_alone": {"atoms_in_a_cell": {"Si": 40, "C": 44, "H": 60}, "density_g_per_cm3": 1.98, "r²SCAN_permittivity_at_Γ_as_a_median_of_three_cells": {"static": 5.76, "optical": 4.25}, "gap_at_Γ_eV": {"r²SCAN": 3.09, "r²SCAN+rVV10": 3.06, "PBEsol": 2.67, "HSE06": 3.7, "DD-PBE0": 4.37}}, "definitions": "An energy of solution is that of moving one atom from its own crystal (hcp Ti, relaxed in each semilocal method on a dense mesh), or from the vacuum, to the lowest site found in a cell. Any electrons go to or from the middle of that method's gap. A real contact sets another Fermi level, and each eV higher adds the charge × 1 eV, so a negative energy needn't mean that the metal dissolves. A charge is the whole cell's, and needn't be the guest's oxidation state. Its images are corrected by Kumagai and Oba's scheme. Charges from 0 to +3 were tried. A learned potential relaxed over 100 starts in a cell, in its voids and its bonds, and at each charge r²SCAN relaxed the lowest few and some others. In cell 2 r²SCAN also started from low sites found there for V. The guest replaces no atom, so a slow reaction with the film could end lower. A charge has values only if r²SCAN leaves no loose electron, hole or spin in the film in at least half of the cells, though the film's own bonds may take up or give a pair of electrons. A level under 0 or over the gap lies in a band. Two of the film's atoms count as bonded up to 0.33 Å over their covalent radii's sum, unless both are Si, Ge, B or P and they share two or more N, O or C neighbours. A bond is listed as broken or made only if their distance also changes by over 0.5 Å, and a metal's contacts with metals, Si or Ge aren't listed.", "stablest_charge_at_mid-gap": {"r²SCAN": "0", "r²SCAN+rVV10": "0", "PBEsol": "0", "HSE06": "0", "DD-PBE0": "0"}, "its_mean_energy_of_solution_eV": {"from_its_crystal": {"r²SCAN": 0.78, "r²SCAN+rVV10": 0.71, "PBEsol": 1.01}, "from_the_free_atom": {"r²SCAN": -3.86, "r²SCAN+rVV10": -4.17, "PBEsol": -4.81, "HSE06": -3.43, "DD-PBE0": -3.46}}, "references'_moments_μB": {"the_free_atom": {"r²SCAN": 4.0, "r²SCAN+rVV10": 4.0, "PBEsol": 4.0, "HSE06": 2.0, "DD-PBE0": 2.0}}, "mean_charge_levels_over_the_valence_edge_eV": {"r²SCAN": {"+2/+1": -0.14, "+1/0": 1.16}, "r²SCAN+rVV10": {"+2/+1": -0.14, "+1/0": 1.17}, "PBEsol": {"+2/+1": -0.22, "+1/0": 1.02}, "HSE06": {"+2/+1": 0.18, "+1/0": 1.54}, "DD-PBE0": {"+2/+1": 0.51, "+1/0": 1.87}}, "methods_agree_on": {"the_stablest_charge": true, "the_sign_from_its_crystal": true, "the_sign_from_the_free_atom": true}, "by_charge": {"0": {"mean_from_its_crystal_eV": {"r²SCAN": 0.78, "r²SCAN+rVV10": 0.71, "PBEsol": 1.01}, "mean_from_the_free_atom_eV": {"r²SCAN": -3.86, "r²SCAN+rVV10": -4.17, "PBEsol": -4.81, "HSE06": -3.43, "DD-PBE0": -3.46}, "r²SCAN_lowest_sites": {"cell 1": {"from_its_crystal_eV": 1.44, "film's_bonds_changed": {"broken": {"Si–H": 1, "Si–C": 1, "C–H": 1}}, "neighbours_Å": "H 1.69, H 1.75, H 1.85, H 1.92, C 2.02, C 2.08", "cell's_moment_μB": 0, "lowest_empty_level": {"over_the_film's_valence_edge_eV": 2.38, "share_on_the_guest": 0.55}, "atoms_within_3.6_Å_of_the_guest_xyz": "H 0.91 -0.12 1.41; H -0.81 1.34 0.77; H -0.07 -0.88 -1.63; H 0.50 -1.74 0.63; C 1.28 0.95 -1.25; C -1.79 -1.05 0.01; H 1.19 1.83 -0.58; Si -0.82 -2.55 0.35; Si 0.68 -2.13 -1.97; H -2.28 1.14 -1.57; Si -2.54 -0.27 1.59; H -0.50 0.25 2.96; Si 2.90 0.03 -0.92; H -1.83 2.41 -0.45; H 2.34 -1.80 1.51; C 2.46 -1.85 -1.29; H 2.04 1.08 2.47; Si -3.04 -1.13 -1.39; C -1.55 0.05 3.17; H -1.88 0.26 -2.98"}, "cell 2": {"from_its_crystal_eV": 0.42, "film's_bonds_changed": {"broken": {"Si–C": 3}, "made": {"Si–Si": 1, "Si–C": 1}}, "neighbours_Å": "H 1.92, H 1.93, C 2.08, C 2.18, C 2.67", "cell's_moment_μB": 2.0, "guest's_Hirshfeld_moment_μB": 1.28, "highest_filled_level": {"over_the_film's_valence_edge_eV": 1.37, "share_on_the_guest": 0.42}, "lowest_empty_level": {"over_the_film's_valence_edge_eV": 2.49, "share_on_the_guest": 0.5}, "atoms_within_3.6_Å_of_the_guest_xyz": "H -0.53 0.41 1.80; H -1.56 -1.11 0.25; C 1.20 1.70 -0.12; C 1.39 -1.22 1.15; Si -1.00 -2.13 -0.80; Si 0.27 -0.73 2.55; C -0.95 -0.91 -2.32; Si 2.17 0.88 -1.49; Si 1.16 -2.62 -0.09; Si 0.02 2.89 -1.03; Si 0.80 -0.36 -2.95; H -2.50 1.64 0.88; Si -2.20 0.62 -2.36; Si 3.08 -0.54 1.07; H -0.36 2.44 2.22; H -1.98 -1.33 2.31; H -3.09 0.33 -1.21; Si 2.00 2.28 1.49; C 3.50 -0.14 -0.73"}, "cell 3": {"from_its_crystal_eV": 0.49, "film's_bonds_changed": {"broken": {"Si–C": 3, "Si–H": 4, "C–H": 1}, "made": {"Si–C": 1, "Si–H": 4, "C–H": 1}}, "neighbours_Å": "H 1.79, H 1.87, H 2.06, C 2.18, H 2.23, C 2.23, H 2.40", "cell's_moment_μB": 2.0, "guest's_Hirshfeld_moment_μB": 1.45, "highest_filled_level": {"over_the_film's_valence_edge_eV": 1.32, "share_on_the_guest": 0.64}, "lowest_empty_level": {"over_the_film's_valence_edge_eV": 2.64, "share_on_the_guest": 0.61}, "atoms_within_3.6_Å_of_the_guest_xyz": "H -1.34 -0.95 -0.71; H 1.49 1.08 0.31; H -0.57 1.68 -1.06; C 1.45 -1.62 0.17; H 1.12 -0.31 -1.90; C 0.00 -0.43 2.19; H -2.14 1.02 -0.36; C -1.64 1.43 -1.25; Si 2.48 -0.12 0.54; Si 0.57 -2.14 1.66; Si -1.59 -2.38 -0.34; H 1.21 2.10 -2.30; H -0.31 -2.39 -2.34; H 1.70 2.92 0.05; H -2.04 2.44 -1.37; C -0.91 -3.15 1.20; Si 2.57 -0.63 -2.32; Si 1.52 0.02 3.18; Si -1.97 0.52 -2.90; Si -1.53 -0.32 3.21"}}}, "+1": {"mean_from_its_crystal_eV": {"r²SCAN+rVV10": 1.07, "PBEsol": 1.33}, "mean_from_the_free_atom_eV": {"r²SCAN": -3.48, "r²SCAN+rVV10": -3.81, "PBEsol": -4.49, "HSE06": -3.12, "DD-PBE0": -3.15}, "r²SCAN_lowest_sites": {"cell 1": {"charge_correction_in_that_eV": 0.26, "film's_bonds_changed": {"broken": {"C–H": 1}}, "neighbours_Å": "H 1.73, H 1.94, C 2.09, H 2.16, C 2.41, Si 2.62, C 2.69", "cell's_moment_μB": 1.0, "guest's_Hirshfeld_moment_μB": 0.77, "highest_filled_level": {"over_the_film's_valence_edge_eV": 0.1, "share_on_the_guest": 0.56}, "lowest_empty_level": {"over_the_film's_valence_edge_eV": 1.44, "share_on_the_guest": 0.57}}, "cell 2": {"from_its_crystal_eV": 0.72, "charge_correction_in_that_eV": 0.28, "film's_bonds_changed": {"broken": {"Si–C": 3}, "made": {"Si–Si": 1, "Si–C": 1}}, "neighbours_Å": "H 1.98, H 1.98, C 2.00, C 2.15, C 2.54", "cell's_moment_μB": 1.0, "guest's_Hirshfeld_moment_μB": 0.8, "highest_filled_level": {"over_the_film's_valence_edge_eV": 0.0, "share_on_the_guest": 0.64}, "lowest_empty_level": {"over_the_film's_valence_edge_eV": 1.12, "share_on_the_guest": 0.37}, "atoms_within_3.6_Å_of_the_guest_xyz": "H -1.62 -1.05 0.40; H -0.57 0.44 1.84; C 1.07 1.69 0.05; C 1.31 -1.16 1.25; Si -1.14 -2.10 -0.65; C -1.04 -0.86 -2.15; Si 2.12 0.91 -1.36; Si 0.18 -0.67 2.67; Si 1.09 -2.59 0.05; Si 0.71 -0.34 -2.82; Si -0.08 2.92 -0.88; H -2.59 1.68 1.02; Si -2.30 0.66 -2.21; Si 3.02 -0.50 1.21; H -3.16 0.37 -1.03; Si 1.91 2.32 1.66; H -0.45 2.46 2.37; H -2.09 -1.25 2.48; C 3.43 -0.11 -0.59"}, "cell 3": {"from_its_crystal_eV": 0.9, "charge_correction_in_that_eV": 0.3, "film's_bonds_changed": {"broken": {"Si–C": 3, "Si–H": 4, "C–H": 1}, "made": {"Si–C": 1, "Si–H": 4, "C–H": 1}}, "neighbours_Å": "H 1.79, H 1.83, H 2.04, C 2.05, C 2.11, H 2.40, H 2.40", "cell's_moment_μB": 1.0, "guest's_Hirshfeld_moment_μB": 0.78, "highest_filled_level": {"over_the_film's_valence_edge_eV": -0.21, "share_on_the_guest": 0.56}, "lowest_empty_level": {"over_the_film's_valence_edge_eV": 0.92, "share_on_the_guest": 0.62}, "atoms_within_3.6_Å_of_the_guest_xyz": "H -1.24 -0.98 -0.85; H 1.49 1.05 0.02; H -0.49 1.55 -1.23; C -0.03 -0.40 2.01; C 1.42 -1.57 -0.04; H -2.13 0.97 -0.55; H 1.15 -0.26 -2.09; C -1.58 1.37 -1.41; Si 2.53 -0.11 0.32; Si 0.58 -2.15 1.47; Si -1.60 -2.42 -0.55; Si 1.54 0.06 2.98; H 1.73 2.94 -0.17; C -0.91 -3.14 0.99; H -1.92 2.41 -1.51; Si -1.57 -0.29 3.04; H -0.29 -2.37 -2.55; H 1.22 2.14 -2.50"}}}, "+2": {"mean_from_its_crystal_eV": {"r²SCAN": 2.85, "r²SCAN+rVV10": 2.74, "PBEsol": 2.88}, "mean_from_the_free_atom_eV": {"r²SCAN": -1.8, "r²SCAN+rVV10": -2.13, "PBEsol": -2.94, "HSE06": -1.45, "DD-PBE0": -1.47}, "r²SCAN_lowest_sites": {"cell 1": {"from_its_crystal_eV": 3.51, "charge_correction_in_that_eV": 1.14, "film's_bonds_changed": "none", "cell's_moment_μB": 2.0, "guest's_Hirshfeld_moment_μB": 1.7, "highest_filled_level": {"over_the_film's_valence_edge_eV": -0.94, "share_on_the_guest": 0.64}, "lowest_empty_level": {"over_the_film's_valence_edge_eV": 0.59, "share_on_the_guest": 0.65}, "atoms_within_3.6_Å_of_the_guest_xyz": "H -0.35 -1.85 0.19; H -1.67 1.10 -0.22; H 1.27 1.04 1.28; H 1.56 -1.55 0.53; H -0.80 -0.89 -1.93; H -0.28 0.63 -2.18; C 0.72 1.07 -2.06; H -0.97 0.28 2.26; H 0.61 2.00 -1.50; Si -2.78 0.24 0.46; Si 2.36 0.07 -1.84; C -2.07 0.16 2.19; Si -1.58 -2.63 -0.33; Si 2.65 1.62 0.77; C -2.88 -1.34 -0.52; Si 2.02 -2.59 -0.49; C 1.79 -1.77 -2.18; Si -0.06 -1.98 -2.69; C 3.33 0.24 -0.21; H 3.35 -0.65 0.42"}, "cell 2": {"from_its_crystal_eV": 2.39, "charge_correction_in_that_eV": 1.11, "film's_bonds_changed": {"broken": {"Si–C": 3}, "made": {"Si–Si": 1, "Si–C": 1}}, "neighbours_Å": "H 1.93, H 1.94, C 1.96, C 2.00, C 2.58", "cell's_moment_μB": 0, "lowest_empty_level": {"over_the_film's_valence_edge_eV": -0.25, "share_on_the_guest": 0.61}, "atoms_within_3.6_Å_of_the_guest_xyz": "H -1.63 -0.97 0.36; H -0.61 0.48 1.77; C 0.92 1.73 0.00; C 1.21 -1.10 1.16; Si -1.21 -2.05 -0.72; C -1.10 -0.81 -2.19; Si 2.04 0.97 -1.43; Si 0.09 -0.62 2.66; Si 1.01 -2.58 -0.03; Si 0.63 -0.30 -2.89; Si -0.19 2.99 -0.95; Si 2.94 -0.42 1.15; H -2.68 1.72 0.96; Si -2.37 0.72 -2.24; H -3.20 0.42 -1.03; Si 1.82 2.38 1.62; C 3.34 -0.05 -0.65; H -0.56 2.50 2.34; H -2.18 -1.19 2.43"}, "cell 3": {"from_its_crystal_eV": 2.65, "charge_correction_in_that_eV": 1.09, "film's_bonds_changed": {"broken": {"Si–C": 3, "Si–H": 4, "C–H": 1}, "made": {"Si–C": 1, "Si–H": 4, "C–H": 1}}, "neighbours_Å": "H 1.79, H 1.82, C 1.96, C 1.98, H 2.11, H 2.28, H 2.47", "cell's_moment_μB": 0, "lowest_empty_level": {"over_the_film's_valence_edge_eV": -0.38, "share_on_the_guest": 0.55}, "atoms_within_3.6_Å_of_the_guest_xyz": "H -1.21 -0.98 -0.89; H 1.43 1.13 -0.05; C -0.11 -0.41 1.92; C 1.30 -1.49 -0.15; H -0.45 1.51 -1.40; H -2.02 0.88 -0.59; H 1.10 -0.21 -2.20; C -1.54 1.34 -1.47; Si 2.52 0.00 0.22; Si 0.51 -2.15 1.40; Si -1.67 -2.41 -0.65; Si 1.50 0.11 2.88; H -1.92 2.37 -1.46; C -0.97 -3.12 0.90; Si -1.66 -0.25 2.96; H 1.69 3.02 -0.31; H -0.37 -2.32 -2.65"}}}}, "charges_with_no_value": {"+3": "In r²SCAN a hole lies in the film, or in a new bond between its anions, in most or all of the cells."}, "doubts": ["Some of these results are doubtful; see the notes after them."], "notes_on_the_results": {"doubts": ["No lower charge than the stablest was tried.", "At charge +2, the cells' sites rank quite differently in HSE06 and DD-PBE0 than in r²SCAN, so the mean there is probably too high, and its levels unsure."]}, "run_times": ["the guest's starting places, by geometry alone, 3 runs: 16 to 19 s each on 4 vCPUs (AMD EPYC 9755).", "relaxations with a learned potential, and not DFT, 24 runs (145 atoms): 3 to 26 s each on one shared H100.", "relaxations at each charge, in r²SCAN at the searches' cutoff, in our DFT code, 3 runs (145 atoms): 157 to 175 s each on one H100.", "single points in r²SCAN, then r²SCAN+rVV10, then PBEsol, with the search for lower states, in our DFT code, 15 runs (144 to 145 atoms): 31 to 326 s each on 8 vCPUs (AMD EPYC, AMD EPYC 9755).", "single points in HSE06, then DD-PBE0, with the search for lower states, in our DFT code, 3 runs (144 atoms): 13 to 19 s each on one H200.", "relaxations of the film with the guest taken out, in r²SCAN at the searches' cutoff, in our DFT code, 7 runs (144 atoms): 146 to 374 s each on 4 vCPUs (AMD EPYC 9755).", "single points in r²SCAN, with the search for lower states, in our DFT code, 7 runs (144 atoms): 55 to 209 s each on 8 vCPUs (AMD EPYC 9755).", "single points in HSE06, then DD-PBE0, with the search for lower states, in our DFT code, 12 runs (145 atoms): 23 to 41 s each on one H100.", "relaxations at each charge, in r²SCAN at the searches' cutoff, in our DFT code, 6 runs (145 atoms): 115 to 1,006 s each on 4 vCPUs (AMD EPYC 9755).", "the free atom in r²SCAN, in our DFT code (1 atoms): 245 s on 8 vCPUs (AMD EPYC).", "the free atom in r²SCAN+rVV10, in our DFT code (1 atoms): 95 s on 8 vCPUs (AMD EPYC).", "the free atom in PBEsol, in our DFT code (1 atoms): 60 s on 8 vCPUs (AMD EPYC).", "the free atom in HSE06, in our DFT code (1 atoms): 80 s on 8 vCPUs (AMD EPYC).", "the free atom in DD-PBE0, in our DFT code (1 atoms): 194 s on 8 vCPUs (AMD EPYC).", "the guest's own crystal, relaxed in r²SCAN, in our DFT code (2 atoms): 14 s on 8 vCPUs (AMD EPYC).", "the guest's own crystal, relaxed in r²SCAN+rVV10, in our DFT code (2 atoms): 18 s on 8 vCPUs (AMD EPYC).", "the guest's own crystal, relaxed in PBEsol, in our DFT code (2 atoms): 10 s on 8 vCPUs (AMD EPYC)."]}